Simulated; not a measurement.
{"molecule": "InCp", "what": "The cross section and rate for the ionisation of (cyclopentadienyl)indium by electrons, with its polarisability, in the gas", "formula": "C5H5In", "ligands": {"Cp": "cyclopentadienyl"}, "about": "Each species is calculated as one molecule in vacuum, in its lowest form found. Molecules are chosen to fill series, and some have never been made.", "series": ["The ions of MCp, in the gas", "The ions of InX, in the gas", "The ions of InCpMeₙ, in the gas"], "method": {"structure": "The lowest form found of the neutral, a singlet, from starts that the learned potential OrbMol-v2 proposed. It was relaxed in ωB97X-D3(BJ), in PySCF.", "cross_section": "The binary-encounter-Bethe (BEB) model of Kim and Rudd (Phys. Rev. A 50, 3954), a formula with no fitted constant, on the binding and kinetic energies of Hartree–Fock orbitals from PySCF 2.15.1. Those are in def2-TZVP. The level with the largest share (100%) of the orbital that ωB97X-D3(BJ)'s ion lacks is moved to ωB97M-V's vertical ionisation energy, as is any that lies above that, and the others keep Hartree–Fock's energies, which are often too deep. The rates depend strongly on those levels, so they're rougher than the peak. It's the total over all the ions that a collision gives, but leaves out excitation followed by autoionisation. Orbitals of like energies are listed together. Atoms beyond Ne have that basis uncontracted, and SBKJC core potentials, after Huo and Kim (Chem. Phys. Lett. 319, 576). Ionisation from those cores is left out.", "on_G₀W₀'s_levels": "The same sum, on ωB97X-D3(BJ)'s orbitals in that basis, with their binding energies from PySCF's G₀W₀ (density-fitted, by analytic continuation), and with no level moved. Each estimates a band of the photoelectron spectrum, without spin–orbit coupling, though beyond about 20 eV a real band often breaks up into satellites. Levels that DFT puts deeper than 40 eV only keep DFT's energies, and are marked so. A level's make-up is Löwdin's, in the free atoms' orbitals.", "dipole_and_polarisability": "ωB97M-V without its VV10 term, in PySCF, with all electrons in x2c-TZVPPall and diffuse functions. The polarisability is the electronic part alone, from the dipole in small static fields."}, "checks_against_measurements": ["On 13 measured peak cross sections of main-group molecules (etchants, CO2 and halides of Si, Ga, Ge and Sn), BEB on Hartree–Fock's levels is off by a mean of 1.54 Å² (20.6%), and it misses the limits that were set beforehand (20% in values, 50% in their differences, and 85% of those with the right sign). Its mean signed error is -9.8%, and its largest is 3.71 Å². Its differences between related molecules are 38% off, and 10 of the 11 that are clearly not zero have the right sign. On those 13, BEB on G₀W₀'s levels is off by 22.7%, and misses the limits too. On 7 more (alcohols, oxides of nitrogen and C2H2), which are too few to judge, the two are off by 12.5% and 20.6%, or 16.1% and 19.5% with a rough value for SiMe4.", "The rates, and the cross sections away from the peak, aren't checked.", "On 240 measured photoelectron bands up to 20 eV, of 50 small closed-shell molecules with no metal (matched in order), G₀W₀ is off by a mean of 0.24 eV (1.6%) and at most 1.0 eV, which passes the limit of 3% that was set beforehand. On 58 measured first bands of closed shells, many with heavy atoms, G₀W₀ is off by a mean of 0.15 eV (1.3%) and at most 0.5 eV, which passes the limit of 3% that was set beforehand. Radicals' aren't checked.", "On 16 measured polarisabilities (of hydrides, halides, three metallocenes and OsO4), ωB97M-V is off by a mean of 0.31 Å³ (3.6%), which passes the limit of 6% that was set beforehand, as do its trends. It had no case like this one, so this counts as unchecked."], "vertical_ionisation_energy_eV": {"ωB97M-V": 8.43, "PBE0-D3(BJ)": 8.41, "r²SCAN-D4": 8.4, "B2GP-PLYP-D3(BJ)": 8.47, "CCSD(T)": 8.48}, "Hartree–Fock_orbitals_[binding_eV,kinetic_eV,electrons]": [[8.5, 19.0, 2], [8.6, 27.9, 4, "moved to the ionisation energy"], [14.3, 36.9, 4], [14.9, 34.8, 4], [15.3, 22.2, 2], [19.2, 26.4, 2], [20.1, 35.8, 4], [25.8, 54.7, 4], [27.0, 122.4, 6], [27.3, 109.2, 4], [31.9, 38.4, 2], [96.5, 89.5, 6], [143.9, 59.8, 2], [305.5, 435.9, 10]], "BEB_cross_section_Å²": {"10 eV": 1.1, "12 eV": 2.47, "15 eV": 4.19, "20 eV": 7.25, "30 eV": 11.5, "50 eV": 14.9, "70 eV": 15.5, "100 eV": 15.0, "200 eV": 11.9, "500 eV": 7.05, "1000 eV": 4.31}, "its_peak": {"eV": 70, "Å²": 15.5}, "BEB_rate_coefficient_for_Maxwellian_electrons_m³_per_s": {"kT = 2 eV": {"value": 1.2e-15, "with_the_methods'_highest_and_lowest_ionisation_energies": [1.1e-15, 1.2e-15]}, "kT = 3 eV": {"value": 6.6e-15, "with_the_methods'_highest_and_lowest_ionisation_energies": [6.5e-15, 6.6e-15]}, "kT = 5 eV": {"value": 3.1e-14, "with_the_methods'_highest_and_lowest_ionisation_energies": [3.1e-14, 3.1e-14]}, "kT = 10 eV": {"value": 1.3e-13, "with_the_methods'_highest_and_lowest_ionisation_energies": [1.3e-13, 1.3e-13]}}, "on_G₀W₀'s_levels": {"G₀W₀_levels_[binding_eV,kinetic_eV,electrons,make-up]": [[8.5, 29.8, 4, "91% C 2p"], [9.0, 21.8, 2, "75% In 5s"], [12.9, 37.4, 4, "79% C 2p"], [13.5, 35.9, 4, "70% C 2p, 26% H 1s"], [13.8, 22.9, 2, "77% C 2p"], [17.3, 27.0, 2, "58% C 2p, 29% H 1s"], [17.8, 36.7, 4, "48% C 2p, 25% C 2s"], [22.2, 64.7, 4, "40% C 2s, 26% In 4d"], [23.6, 98.3, 4, "73% In 4d"], [23.6, 120.8, 6, "99% In 4d"], [26.7, 38.9, 2, "62% C 2s, 24% C 2p"], [84.4, 89.8, 6, "100% In 4p", "DFT's"], [127.5, 60.5, 2, "100% In 4s", "DFT's"], [279.4, 435.4, 10, "99% C 1s", "DFT's"]], "BEB_cross_section_Å²": {"10 eV": 0.828, "12 eV": 2.06, "15 eV": 4.13, "20 eV": 7.6, "30 eV": 12.5, "50 eV": 16.3, "70 eV": 17.0, "100 eV": 16.3, "200 eV": 13.0, "500 eV": 7.71, "1000 eV": 4.71}, "its_peak": {"eV": 70, "Å²": 17.0}, "BEB_rate_coefficient_for_Maxwellian_electrons_m³_per_s": {"kT = 2 eV": 1e-15, "kT = 3 eV": 6.1e-15, "kT = 5 eV": 3.1e-14, "kT = 10 eV": 1.3e-13}, "agreement": "Its first level, at 8.50 eV, is 1% above ωB97M-V's vertical ionisation energy without its spin–orbit shift. Its peak is 9% above that on Hartree–Fock's levels, and its rate at kT = 3 eV is 8% below theirs."}, "in_ωB97M-V": {"dipole_moment_D": 0.88, "mean_polarisability_Å³": 14.5}, "atoms_in_ωB97X-D3(BJ)_Å": "In 0.000 0.000 0.000; C -0.105 2.123 -1.488; C -1.092 1.246 -1.997; C -0.433 0.123 -2.555; C 0.960 0.308 -2.391; C 1.164 1.543 -1.730; H -0.286 3.079 -1.017; H -2.160 1.414 -1.984; H -0.910 -0.716 -3.042; H 1.735 -0.365 -2.731; H 2.120 1.979 -1.477", "run_times": ["ωB97X-D3(BJ) relaxations of a neutral species, with its vibrations, and its single points in four functionals and with spin–orbit coupling, and its ions at that structure, its Hartree–Fock orbitals and its dipole in small fields, in PySCF (11 atoms): 593 s on 8 vCPUs (AMD EPYC).", "ωB97X-D3(BJ) single points of a neutral and its cation, with the neutral's Hartree–Fock orbitals and G0W0 levels, in PySCF (11 atoms): 70 s on 4 vCPUs (Intel Xeon)."]}